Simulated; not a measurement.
{"formula": "KHg2Np3Cl12", "space_group": "C2/m", "property": "magnetic ground state among collinear orders", "method": {"name": "r²SCAN+U (U = 1 eV on Np)", "program": "dft", "known_error": "Our tests don't give its error for the magnetic order of a compound of Np or Pu, and it can choose the wrong order, or give one to a crystal that really has none."}, "notes": ["The moments are spins alone, and a site's is that within a sphere whose radius is about 0.4 of its atom's shortest bond.", "A label such as Np2 counts that element's sites, in the structure's order.", "The values with spin–orbit coupling rest on a further run, with no atom moved and the spins started along c. All the others leave it out. A small change in an actinide's spin doesn't show that the coupling matters little.", "The moments on neptunium are the spins alone, without the orbital moment, which opposes the spin and is usually as large or larger. The real moments on neptunium, and their order, may be quite different, or they may vanish.", "The ground state's two gaps alone don't show whether spin–orbit coupling has inverted the bands.", "With spin–orbit coupling a gap in r²SCAN+U is usually too narrow, unless the bands are inverted, so it needn't be nearer the real one than the gap without.", "With a U, an order of the f orbitals can distort a crystal far more than it really does."], "caution": "Some of these results are doubtful; see the notes after them.", "structure": {"cell": {"a": 17.929, "b": 10.167, "c": 10.844, "beta": 122.32}, "sites": [["K", "2a", 0, 0, 0], ["Hg", "4i", 0.4434, 0, 0.3189], ["Np", "2c", 0, 0, 0.5], ["Np", "4f", 0.25, 0.25, 0.5], ["Cl", "4i", 0.0544, 0, 0.778], ["Cl", "4i", 0.312, 0, 0.5599], ["Cl", "8j", 0.1244, 0.1948, 0.5514], ["Cl", "8j", 0.1478, 0.1963, 0.2323]], "relaxed_in": "r²SCAN+U (U = 1 eV on Np)", "starting_structure": "a calculated one from the Alexandria database"}, "values": {"magnetic_order": "ferromagnetic", "kind_of_order_is_decided_in_this_method": false, "net_moment_μB_per_formula_unit": 10.0, "magnetisation_T": 0.14, "site_moments_μB": {"Np2": 2.89, "Np1": 3.56, "Cl4": -0.04}, "with_spin_orbit": {"sizes_of_spin_moments_μB": {"Np": {"from": 2.76, "to": 3.41}}, "net_spin_moment_μB_per_formula_unit": 9.62}, "without_it_on_the_same_k_points": {"sizes_of_spin_moments_μB": {"Np": {"from": 2.89, "to": 3.56}}, "net_spin_moment_μB_per_formula_unit": 10.0}, "list_of_orders": [{"order": "parallel spins", "energy_meV_per_magnetic_atom": 0}, {"order": "spins opposed in none of the Np2–Np2 pairs at 5.08 Å, none of the Np1–Np2 pairs at 5.15 Å and all at 9.60 Å", "energy_meV_per_magnetic_atom": 0.0}, {"order": "spins opposed in half of the Np2–Np2 pairs at 5.08 Å, 1/4 of the Np1–Np2 pairs at 5.15 Å and 1/4 at 9.60 Å", "energy_meV_per_magnetic_atom": 4.7}, {"order": "spins opposed in none of the Np2–Np2 pairs at 5.08 Å, all of the Np1–Np2 pairs at 5.15 Å and none at 9.60 Å", "energy_meV_per_magnetic_atom": 21}]}, "ground_state": {"method": "r²SCAN+U", "program": "dft", "energy_above_hull_meV_per_atom": 199}, "notes_on_the_results": {"notes": ["By their coarse meshes of k-points, the list's energies can be several meV off.", "The crystal's relaxation began in space group R-3m with 18 atoms in the primitive cell, and didn't keep that symmetry.", "The magnetic order is undecided, since the lowest states are too close to rank with confidence. One of them has opposed spins and no net moment, and the values are for another. The pairs that Cl bridges at over 140° are Np–Cl–Np at 5.15 Å (141°).", "This is the lowest state found from seven collinear starts. The list's distances and energies, per Np, are from rougher runs with fewer k-points, on the structure relaxed from parallel spins. With the full k-points, and relaxed only where that promised a gain, the best other state lies within 0.1 meV per Np of it. The list leaves out further states, from +8.8 up.", "The electrons with a U may settle in several states, and this is the lowest that a search found in this cell. The orbitals with a U have less symmetry than the starting structure, and the atoms were free to follow."]}}